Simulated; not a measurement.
{"formula": "MgCO3", "space_group": "R-3c", "property": "the elastic constants, and the bulk, shear and Young's moduli", "method": {"name": "small strains, starting from the crystal as relaxed in vdW-DF3-opt2", "program": "VASP 6.6.1", "run_in": "vdW-DF3-opt2", "as_run": ["VASP strained the relaxed crystal, in vdW-DF3-opt2."], "by_quantity": ["bulk modulus: vdW-DF3-opt2, Hill's mean"], "in_general": "The cell is strained slightly along each independent direction, its atoms are relaxed, and the elastic constants are read from the stresses, in the ground state's own method and magnetic order. The moduli are Hill's means for a dense polycrystal at 0 K. They say how a perfect crystal gives at first, and nothing of when it yields or breaks. Our DFT code, VASP or ABINIT gives the forces and stresses, and our own scripts fit the constants to them. Outside our DFT code they also relax the atoms, and they correct VASP's stress for its cutoff."}, "notes": ["VASP strained the relaxed crystal, in vdW-DF3-opt2."], "values": {"bulk_modulus_in_GPa": 112, "shear_modulus_in_GPa": 69, "Young's_modulus_in_GPa": 171}, "structure": {"cell": {"a": 4.657, "c": 14.94}, "sites": [["Mg", "6b", 0, 0, 0], ["C", "6a", 0, 0, 0.25], ["O", "18e", 0.2776, 0, 0.25]], "relaxed_in": "vdW-DF3-opt2", "starting_structure": "a measured one from the Crystallography Open Database"}, "notes_on_the_results": {"notes": ["Elastic constants in GPa (atoms relaxed under strains of about 1%, x along a and y in the plane of a and b): C₁₁ = 258, C₁₂ = 73.5, C₁₃ = 58.2, C₃₃ = 152, C₄₄ = 56.9, C₁₄ = 20.7.", "A polycrystal, by Hill's mean: bulk modulus 112 GPa, shear modulus 68.6 GPa, Young's modulus 171 GPa, Poisson's ratio 0.25."]}, "run_times": {"this_calculation": ["The learned potential PET-OMat, finite-difference Hessian to precondition DFT's relaxation, 4 runs (10 atoms): 9 to 10 s each on 4 vCPUs (AMD EPYC), summing to 39 s.", "VASP, vdW-DF3-opt2 relaxation in a fixed cell for the elastic constants, 4 runs (10 atoms, 200 k-points): from 80 s (2 steps) to 3.2 min (3 steps) on 16 vCPUs, summing to 8.4 min.", "Together these used 2.3 vCPU-hours."]}}